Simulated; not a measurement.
{"formula": "Sr4Se3S", "space_group": "P4/mmm", "property": "point defect", "of": {"defect": "F on S's site"}, "method": {"name": "HSE06 supercell at one k-point, with the atoms held where r²SCAN+rVV10 left them after a search in PBEsol, and corrected for its size", "program": "VASP 6.6.1, with our DFT code for the band gap and the permittivities, and pydefect 0.10.1 for the correction"}, "notes": ["Charges from +1 to −1 were calculated, in a supercell of 48 atoms whose images lie 9.8 Å apart. There, at one mean-value k-point, away from Γ, VASP relaxed 13 defect structures with PBEsol, and then, with r²SCAN+rVV10, the best at each charge that the defect held. A relaxation stops, often at its first step in the second functional, once it is predicted to gain under 4 meV more in the first or 8 meV in the second, and that gain is counted. One that runs out of steps may have up to 50 meV left. The size correction (after Kumagai and Oba) uses a static permittivity of 10.3 to 10.5 by axis.", "Only the nearest neighbours are listed, so longer bonds may be left out.", "The remaining notes are on the crystal's structure and ground state.", "The gap in r²SCAN+rVV10 is typically 20 to 30% too narrow, by our tests."], "caution": "Some of these results are doubtful; see the notes after them.", "structure": {"cell": {"a": 4.377, "c": 12.371}, "sites": [["Sr", "1a", 0, 0, 0], ["Sr", "1b", 0, 0, 0.5], ["Sr", "2h", 0.5, 0.5, 0.2549], ["Se", "1c", 0.5, 0.5, 0], ["Se", "2g", 0, 0, 0.2516], ["S", "1d", 0.5, 0.5, 0.5]], "relaxed_in": "r²SCAN+rVV10", "starting_structure": "a calculated one from the Open Quantum Materials Database"}, "values": {"host_band_gap_eV": 3.1, "stable_charges": [1, 0], "transition_levels": [{"charges": "+1/0", "above_valence_band_eV": null, "below_conduction_band_eV": null}]}, "ground_state": {"method": "r²SCAN+rVV10", "program": "our DFT code", "energy_above_hull_meV_per_atom": 8, "magnetic_order": "none"}, "notes_on_the_results": {"notes": ["VASP then ran HSE06 on three of the defect's structures and on the perfect cell, with the atoms held. Those are the states that were stable in r²SCAN or might become so, and the hybrid hasn't tested any other charge. The valence-band top is the perfect cell's highest level, moved by r²SCAN's step from its k-point to the true top, and the gap of 3.1 eV is HSE06's by our DFT code.", "A carrier that is widely spread in r²SCAN isn't shown to be localised in the hybrid. In so small a cell its exchange with itself and the size correction then make its level too deep, so that isn't settled.", "As the Fermi level rises through the gap, the defect's charge goes from +1 to 0. (+1/0) isn't settled, and came out 3.00 eV above the valence-band top and 0.10 eV below the conduction-band bottom. No negative state was found to be stable in the gap.", "Counting from the valence-band top, the study from r²SCAN+rVV10's energies, in the same gap, has (+1/0) not settled.", "At a charge of +1, it has 3 Sr at 2.56 to 2.59 Å, where S had 6 Sr at 3.03 to 3.09 Å (of which 3 Sr are now 3.77 to 3.94 Å away), and lies 0.9 Å off the site. At a charge of 0, with one unpaired electron and 65% of the atoms' spin on three Sr and one F, it has 3 Sr at 2.45 Å, where S had 6 Sr at 3.03 to 3.09 Å (of which 3 Sr are now 4.05 to 4.21 Å away), and lies 1.4 Å off the site.", "At a charge of 0 the structure wasn't relaxed in the hybrid, and may spread the electron too far in so polar a crystal, so its level may be deeper.", "HSE06 often makes so wide a gap too narrow, by a few tenths of an eV or, in the widest, by over 2 eV, so levels may lie further from one edge or both than is given, and one just inside the true gap may be missed.", "Another form of this crystal is 4 meV per atom lower, so this one may be unstable to a distortion that this supercell can't hold."], "on_the_method": {"known_error": "Twenty donors' levels were 0.13 eV from measured ones on average, but the eight deeper than 0.1 eV were 0.3 off and the worst 1.2."}}, "run_times": {"this_property": ["Our DFT code, r²SCAN single point, 2 runs (8 atoms): 12 s (36 k-points) and 19 s (144 k-points) on 4 vCPUs (Intel Xeon).", "Our DFT code, r²SCAN single point with band energies, 3 runs (8 atoms): from 10 s (36 k-points, bands at 8 k-points) to 16 s (36 k-points, bands at 40 k-points) on 4 vCPUs (Intel Xeon), summing to 39 s.", "Our DFT code, HSE06 single point (8 atoms, 36 k-points): 24 s on 16 vCPUs (Intel Xeon).", "Our DFT code, r²SCAN DFPT Γ-point phonons, permittivity and Born charges with their ground state (8 atoms, 72 k-points, further k-points of its own for the field's response): 55 s on 16 vCPUs (Intel Xeon).", "pydefect, finite-size charge corrections, 16 runs: 2 to 3 s each on 4 vCPUs, summing to 36 s.", "Its runs, timed or not, include those on the perfect crystal, and the semilocal search for the defect's structures."]}}